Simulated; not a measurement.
{"formula": "DyVO4", "space_group": "I4_1/amd", "property": "the elastic constants, and the bulk, shear and Young's moduli", "method": {"name": "small strains, starting from the crystal as relaxed in r²SCAN", "program": "VASP 6.6.1", "run_in": "r²SCAN", "as_run": ["VASP strained the relaxed crystal, in r²SCAN."], "in_general": "The cell is strained slightly along each independent direction, its atoms are relaxed, and the elastic constants are read from the stresses, in the ground state's own method and magnetic order. The moduli are Hill's means for a dense polycrystal at 0 K. They say how a perfect crystal gives at first, and nothing of when it yields or breaks. Our DFT code, VASP or ABINIT gives the forces and stresses, and our own scripts fit the constants to them. Outside our DFT code they also relax the atoms, and they correct VASP's stress for its cutoff.", "caveats": ["Our PAW files hold the 4f electrons of Dy in the core, as those of a trivalent ion, so its 4f moments and levels are left out unless a method treats that shell by name."]}, "notes": ["VASP strained the relaxed crystal, in r²SCAN."], "caution": "Some of these results are doubtful; see the notes after them.", "structure": {"origin_choice": 2, "cell": {"a": 7.123, "c": 6.276}, "sites": [["Dy", "4a", 0, 0.75, 0.125], ["V", "4b", 0, 0.25, 0.375], ["O", "16h", 0, 0.0658, 0.2011]], "relaxed_in": "r²SCAN", "starting_structure": "a measured one from the Crystallography Open Database"}, "values": {"bulk_modulus_in_GPa": 144, "shear_modulus_in_GPa": 54, "Young's_modulus_in_GPa": 144}, "notes_on_the_results": {"notes": ["Elastic constants in GPa (atoms relaxed under strains of about 1%, x along a and y in the plane of a and b): C₁₁ = 259, C₁₂ = 52.0, C₁₃ = 91.3, C₃₃ = 324, C₄₄ = 49.2, C₆₆ = 18.6.", "A polycrystal, by Hill's mean: bulk modulus 144 GPa, shear modulus 53.9 GPa, Young's modulus 144 GPa, Poisson's ratio 0.33. The crystal is so anisotropic that the mean is only a rough guide, since Reuss's and Voigt's bounds put the shear modulus between 43.7 and 64.0 GPa."]}, "run_times": {"this_calculation": ["The learned potential PET-OMat, finite-difference Hessian to precondition DFT's relaxation, 4 runs (12 atoms): 8 to 11 s each on 4 vCPUs (Intel Xeon), summing to 37 s.", "VASP, r²SCAN relaxation in a fixed cell for the elastic constants, 4 runs (12 atoms, 5×5×5 k-mesh): from 2.7 min (3 steps) to 9.6 min (4 steps) on 16 vCPUs, summing to 22 min.", "Together these used 5.9 vCPU-hours."]}}